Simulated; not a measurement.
{"formula": "InGa3N4", "space_group": "Cm", "property": "point defect", "of": {"defect": "Dy on In's site"}, "method": {"name": "HSE06 supercell at one k-point, with the atoms held where r²SCAN left them after a search in PBEsol, and corrected for its size, with the 4f electrons of Dy held in the core, as many as Dy³⁺ has", "program": "VASP 6.6.1, with our DFT code for the band gap and the permittivities, and pydefect 0.10.1 for the correction", "known_error": "This sort of defect wasn't checked systematically, but donors' levels deeper than 0.1 eV were 0.3 eV from measured ones on average, and anion vacancies' 0.5 eV; any level at which the 4f shell of Dy gains or loses an electron is missing, and so is any charge that needs one."}, "notes": ["Charges from +2 to −2 were calculated, in a supercell of 72 atoms whose images lie 9.8 Å apart. There, at one mean-value k-point, away from Γ, VASP relaxed 15 defect structures with PBEsol, and then, with r²SCAN, the best at each charge that the defect held. A relaxation stops, often at its first step in the second functional, once it is predicted to gain under 4 meV more in the first or 8 meV in the second, and that gain is counted. One that runs out of steps may have up to 50 meV left. The size correction (after Kumagai and Oba) uses a static permittivity of 10.6 to 11.5 by axis.", "VASP then ran HSE06 on one of the defect's structures and on the perfect cell, with the atoms held. Those are the states that were stable in r²SCAN or might become so, and the hybrid hasn't tested any other charge. The valence-band top is the perfect cell's highest level, moved by r²SCAN's step from its k-point to the true top, and the gap of 2.2 eV is HSE06's by our DFT code.", "The 4f electrons of Dy are held in the core, so any band edge, level or trapping that they would bring is left out.", "An electron that might trap itself beside it wasn't sought. Only the nearest neighbours are listed, so longer bonds may be left out.", "The remaining notes are on the crystal's structure and ground state.", "The gap in r²SCAN is typically 20 to 30% too narrow, by our tests."], "values": {"host_band_gap_eV": 2.18, "stable_charges": [0], "transition_levels": []}, "structure": {"cell": {"a": 12.063, "b": 3.266, "c": 5.681, "beta": 117.8}, "sites": [["In", "2a", 0, 0, 0], ["Ga", "2a", 0.2459, 0, 0.5812], ["Ga", "2a", 0.4981, 0, 0.5038], ["Ga", "2a", 0.7542, 0, 0.0913], ["N", "2a", 0.1994, 0, 0.1997], ["N", "2a", 0.4265, 0, 0.7427], ["N", "2a", 0.6864, 0, 0.6925], ["N", "2a", 0.9374, 0, 0.2919]], "relaxed_in": "r²SCAN", "starting_structure": "an ordered model of a disordered alloy, made by putting other elements into a structure from the Materials Project or the Crystallography Open Database and relaxing it with the learned potential PET-OMat"}, "ground_state": {"method": "r²SCAN", "program": "our DFT code", "energy_above_hull_meV_per_atom": 55, "magnetic_order": "none"}, "notes_on_the_results": {"notes": ["The defect is neutral at every Fermi level, with no level found in the gap. No positive state was found to be stable in the gap. No negative state was found to be stable in the gap.", "Counting from the valence-band top, the study from r²SCAN's energies, in the same gap, has no level in the gap.", "At a charge of 0, it has 4 N at 2.17 to 2.22 Å, where In had 4 N at 2.09 to 2.13 Å."]}, "run_times": {"this_property": ["Our DFT code, r²SCAN single point (8 atoms, 96 k-points): 4 s on 4 vCPUs (AMD EPYC).", "Our DFT code, HSE06 single point with band energies (8 atoms, 225 k-points, bands at 1 k-point): 77 s on 16 vCPUs (AMD EPYC).", "Our DFT code, r²SCAN single point with band energies (8 atoms, 225 k-points, bands at 4 k-points): 9 s on 4 vCPUs (AMD EPYC).", "Our DFT code, r²SCAN DFPT Γ-point phonons, permittivity and Born charges with their ground state (8 atoms, 240 k-points, 1,080-point k-mesh for the density and further k-points of its own for the field's response): 61 s on 16 vCPUs (AMD EPYC).", "pydefect, finite-size charge corrections, 19 runs: 2 to 5 s each on 4 vCPUs, summing to 47 s.", "Its runs, timed or not, include those on the perfect crystal, and the semilocal search for the defect's structures."]}}